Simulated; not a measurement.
{"formula": "Y7Au3", "space_group": "P6_3mc", "property": "Bader charges", "method": {"name": "r²SCAN, with Bader's analysis of the density", "program": "our DFT code", "known_error": "In our tests on over 100 crystals, our DFT code's and VASP's mean charges of an element differed by 0.01 e in the median, and by about 0.3 e at most, in perchlorates, where our DFT code's match a calculation with all the electrons."}, "notes": ["Sites are numbered by element in the order of the structure's list, and are given only where an element's atoms differ by 0.05 e or more.", "A Bader charge is not an oxidation state: in a salt it's usually smaller, and in an alloy it also counts how the atoms share the space.", "Our own script averages the atoms' charges, and gives any maximum of the density on a bond between two like atoms of a non-metal or metalloid to those atoms.", "Electrons between the atoms, as in an electride, count as an atom's unless the density has a maximum there.", "The values leave out spin–orbit coupling.", "The remaining notes are on the crystal's structure and ground state.", "r²SCAN can give a metal moments that are too large, or that the real one lacks, and can choose the wrong order."], "values": {"mean_charges_e": {"Y": 1.17, "Au": -2.74}, "charges_of_unlike_sites_e": {"Y1": 1.09, "Y2": 1.33, "Y3": 1.05}, "mean_basin_volumes_Å3": {"Y": 22.7, "Au": 41.1}}, "structure": {"cell": {"a": 10.074, "c": 6.424}, "sites": [["Y", "2b", "1/3", "2/3", 0], ["Y", "6c", 0.1283, 0.8717, 0.1779], ["Y", "6c", 0.4617, 0.5383, 0.4877], ["Au", "6c", 0.1904, 0.8096, 0.7526]], "relaxed_in": "r²SCAN", "starting_structure": "a calculated one from the Alexandria database"}, "ground_state": {"method": "r²SCAN", "program": "our DFT code", "energy_above_hull_meV_per_atom": 41, "magnetic_order": "ferromagnetic"}, "run_times": {"this_property": ["Our DFT code, r²SCAN single point with Bader charges (20 atoms, 200 k-points, spin-polarised): 1.8 min on 16 vCPUs (AMD EPYC)."]}}